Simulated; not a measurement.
{"formula": "Ce3Sb2N2", "space_group": "C2/m", "property": "orbital make-up of the electronic states", "method": {"name": "r²SCAN, with Löwdin's projections of the states", "program": "our DFT code", "known_error": "In our tests on 61 crystals, our DFT code and VASP agreed within 0.05 eV on a centre and 1 point on a share nine times in ten, but another choice of orbitals often changes a share by 10 to 60% of itself, and typically moves a centre by 0.1 eV, or by 0.3 for an early metal's d and 0.7 for a metal's p."}, "notes": ["Our DFT code projects the states on free atoms' orbitals, made orthogonal by Löwdin's method, and our own script averages over energy, so counts and shares are approximate.", "A shell's centre is the mean energy of the middle 80% of its filled states, over all its element's atoms, and its marks are the means around their 10% and 90% points. Its count includes its share of the bonds, so a formally empty shell has one too.", "What a shell has below the lowest energy that is counted, as in the 2s bands of N, O and F, is left out, so its count can be short.", "Energies are from the valence-band top, and states are counted down to −12 eV, or −17 for Sb 5s. A shell may have gaps between its marks, so its centre is a mean and needn't be a level. Weight in a distant band can pull a mark far out, and the centre too.", "The shares of the highest filled and the lowest empty state are means over any states that are degenerate with them. Those within 0.3 eV can differ, since a flatter band nearby can outweigh that state.", "The rest of the states lies in shells that aren't named, such as most elements' outer s, or in no orbital, as between the atoms. Most metals' empty p shells aren't projected on, so their neighbours' counts and shares take in part of that weight.", "The d shell of Ce is wide enough to take in part of the neighbours' states, so its weight in the filled states can be too high.", "These states are calculated without spin–orbit coupling, which would split Ce 4f and Sb 5p."], "caution": "The crystal's structure or ground state is in some doubt; see the notes after the results.", "values": {"filled_shells": {"Ce 5d": {"electrons_per_atom": 1.9, "centre_eV": -2.78, "lower_mark_eV": -6.4, "upper_mark_eV": -0.9}, "Ce 4f": {"electrons_per_atom": 1.0, "centre_eV": -1.3, "lower_mark_eV": -3.1, "upper_mark_eV": -0.2}, "Sb 5s": {"electrons_per_atom": 1.5, "centre_eV": -8.68, "lower_mark_eV": -9.4, "upper_mark_eV": -7.1}, "Sb 5p": {"electrons_per_atom": 3.5, "centre_eV": -1.8, "lower_mark_eV": -3.4, "upper_mark_eV": -0.6}, "N 2p": {"electrons_per_atom": 3.7, "centre_eV": -2.97, "lower_mark_eV": -3.8, "upper_mark_eV": -1.7}}, "shares_within_0.3_eV_of_the_valence_band_top_percent": {"Ce 4f": 49, "Sb 5p": 34, "Ce 5d": 12, "N 2p": 1, "Sb 5s": 1, "the rest": 3}, "shares_within_0.3_eV_of_the_conduction_band_bottom_percent": {"Ce 4f": 96, "Ce 5d": 3, "the rest": 1}, "shares_of_the_highest_filled_state_percent": {"Ce 4f": 65, "Sb 5p": 26, "Ce 5d": 4, "the rest": 4}, "shares_of_the_lowest_empty_state_percent": {"Ce 4f": 62, "Ce 5d": 35, "Sb 5p": 2, "the rest": 2}}, "structure": {"cell": {"a": 12.549, "b": 4.077, "c": 7.495, "beta": 121.94}, "sites": [["Ce", "2a", 0, 0, 0], ["Ce", "4i", 0.1974, 0, 0.7698], ["Sb", "4i", 0.4337, 0, 0.6437], ["N", "4i", 0.2007, 0, 0.0765]], "relaxed_in": "r²SCAN", "starting_structure": "a calculated one from the Alexandria database"}, "ground_state": {"method": "r²SCAN", "program": "our DFT code", "energy_above_hull_meV_per_atom": 38, "magnetic_order": "none"}, "notes_on_the_results": {"notes": ["The remaining notes are on the crystal's structure and ground state.", "In r²SCAN, a gap as narrow as this crystal's is often half the real one, or less."]}, "run_times": {"this_property": ["Our DFT code, r²SCAN single point with density of states (7 atoms, 8×8×8 k-mesh, 16×16×16 k-mesh for the density of states): 97 s on 16 vCPUs (Intel Xeon)."]}}